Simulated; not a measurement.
{"formula": "La8Bi3Te4Se", "space_group": "R-3m", "property": "orbital make-up of the electronic states", "method": {"name": "r²SCAN+rVV10, with Löwdin's projections of the states", "program": "our DFT code", "known_error": "In our tests on 61 crystals, our DFT code and VASP agreed within 0.05 eV on a centre and 1 point on a share nine times in ten, but another choice of orbitals often changes a share by 10 to 60% of itself, and typically moves a centre by 0.1 eV, or by 0.3 for an early metal's d and 0.7 for a metal's p."}, "notes": ["Our DFT code projects the states on free atoms' orbitals, made orthogonal by Löwdin's method, and our own script averages over energy, so counts and shares are approximate.", "A shell's centre is the mean energy of the middle 80% of its filled states, over all its element's atoms, and its marks are the means around their 10% and 90% points. Its count includes its share of the bonds, so a formally empty shell has one too.", "Energies are from the Fermi level, and states are counted down to −12 eV, or −17 for La 5d, Bi 6s, Bi 6p, Te 5s, Te 5p and Se 4p. A shell may have gaps between its marks, so its centre is a mean and needn't be a level. Weight in a distant band can pull a mark far out, and the centre too.", "Densities of states are of both spins, and are converged to about 5%, except beside narrow peaks and in dips. Those at the Fermi level are averaged over about 0.1 eV, so beside a steep edge they take in its tail.", "The rest of the states lies in shells that aren't named, such as most elements' outer s, or in no orbital, as between the atoms. Most metals' empty p shells aren't projected on, so their neighbours' counts and shares take in part of that weight.", "The d shell of La is wide enough to take in part of the neighbours' states, so its weight in the filled states and at the Fermi level can be too high.", "The f shell of La is empty in the free atom, so its count is mixed in from other states, and its weight in the filled states and at the Fermi level depends much on the projection.", "These states are calculated without spin–orbit coupling, which would split Bi 6p, Se 4p and Te 5p."], "values": {"filled_shells": {"La 5d": {"electrons_per_atom": 2.1, "centre_eV": null, "lower_mark_eV": null, "upper_mark_eV": -0.3}, "La 4f": {"electrons_per_atom": 0.2, "centre_eV": -1.96, "lower_mark_eV": -4.2, "upper_mark_eV": -0.1}, "Bi 6s": {"electrons_per_atom": 1.5, "centre_eV": -10.94, "lower_mark_eV": -11.0, "upper_mark_eV": -10.9}, "Bi 6p": {"electrons_per_atom": 3.6, "centre_eV": -2.4, "lower_mark_eV": -3.4, "upper_mark_eV": -1.9}, "Te 5s": {"electrons_per_atom": 1.6, "centre_eV": -12.16, "lower_mark_eV": -12.3, "upper_mark_eV": -11.8}, "Te 5p": {"electrons_per_atom": 4.4, "centre_eV": -3.93, "lower_mark_eV": -4.7, "upper_mark_eV": -2.9}, "Se 4p": {"electrons_per_atom": 4.5, "centre_eV": -4.31, "lower_mark_eV": -4.8, "upper_mark_eV": -3.6}}, "states_at_the_fermi_level_per_eV_per_atom": 0.45, "mean_states_per_eV_per_atom_in_ranges_from_the_fermi_level": {"−1.5 to 0 eV": 0.21, "−0.3 to 0 eV": 0.45, "0 to 0.3 eV": 0.57, "0 to 1.5 eV": 2.36}, "shares_at_the_fermi_level_percent": {"La 5d": 72, "La 4f": 15, "Bi 6p": 4, "Te 5p": 3, "the rest": 5}, "states_at_the_fermi_level_per_eV_per_atom_of_its_element": {"La 5d": 0.64, "La 4f": 0.13, "Bi 6s": 0.002, "Bi 6p": 0.091, "Te 5s": 0.004, "Te 5p": 0.057, "Se 4p": 0.035}}, "structure": {"cell": {"a": 9.17, "c": 22.437}, "sites": [["La", "6c", 0, 0, 0.25], ["La", "18h", 0.1616, 0.8384, 0.5807], ["Bi", "9d", 0.5, 0, 0.5], ["Te", "3a", 0, 0, 0], ["Te", "9e", 0.5, 0, 0], ["Se", "3b", 0, 0, 0.5]], "relaxed_in": "r²SCAN+rVV10", "starting_structure": "a calculated one from the Alexandria database"}, "ground_state": {"method": "r²SCAN+rVV10", "program": "our DFT code", "energy_above_hull_meV_per_atom": 17, "magnetic_order": "none"}, "notes_on_the_results": {"notes": ["Part of La 5d lies far down, among the s bands, which pull its lower mark down to −8.1 eV, and can pull its centre too, which comes out at −2.84 eV, so neither is given as a value.", "Within 1.5 eV of the Fermi level the density of states, per eV and atom and averaged over about 0.1 eV, is highest (12.14) at the upper end of that range. Within 1.5 eV of the Fermi level it is lowest (0.008) at −1.35 eV."]}, "run_times": {"this_property": ["Our DFT code, r²SCAN+rVV10 single point with density of states (16 atoms, 5×5×5 k-mesh, 9×9×9 k-mesh for the density of states): 46 s on 16 vCPUs (AMD EPYC)."]}}